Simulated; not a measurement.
{"formula": "Li4CuPu3S8", "space_group": "R-3m", "property": "relaxed structure and formation energy", "method": {"name": "r²SCAN", "program": "dft", "known_error": "On compounds of Pa to Cm in our tests, with or without rVV10, it missed over 50 measured formation enthalpies by 0.07 to 0.08 eV per atom and 147 volumes by 2.2% on average."}, "notes": ["A learned potential took the relaxation's first steps, and DFT finished it. No distortion of lower symmetry was looked for, except any that an order of spins or orbitals brings, so the crystal may be unstable against one.", "The values with spin–orbit coupling rest on a further run, with no atom moved and the spins started along c. All the others leave it out. With Pa to Cm we haven't tested the coupling's effect on the formation energy against measurement, and it can differ much between functionals and between programs.", "The hull is built from a list of measured and predicted phases of these elements, in the same method. Most of those were relaxed by a learned potential and then loosely by DFT, which in a few left the potential's cell as it was.", "In our tests the cohesive energies of 22 transition metals missed by 0.4 eV per atom on average, and a compound carries its elements' errors in proportion.", "In our tests the cohesive energies of Th to Cm missed by up to 1 eV per atom.", "The density takes Pu's mass number as 244.", "The states at the Fermi level are averaged over about 0.1 eV.", "A label such as Li1 counts that element's sites, in the structure's order.", "The formation energy is relative to bcc Li, fcc Cu, distorted δ-Pu (not its usual form, antiferromagnetic in r²SCAN, unlike the real metal) and orthorhombic S₈.", "Our list of phases has no other structure of this formula, so none was compared.", "A partly filled 5f shell has several states in r²SCAN, and a calculation can end in one that is up to 0.1 eV per atom above the lowest, with another gap and another ranking of the magnetic orders.", "The moments on plutonium are the spins alone, without the orbital moment, which opposes the spin and is usually as large or larger. The real moments on plutonium, and their order, may be quite different, or they may vanish. With five 5f electrons plutonium's real moment is about 1 μB at most, and with six it is zero, so a larger spin here doesn't mean a larger real moment.", "Plutonium has no stable isotope, so this crystal is radioactive.", "r²SCAN puts the filled 5f levels of plutonium too high and the empty ones too low, which can close a gap, and then makes its magnetic order unreliable.", "r²SCAN can give a metal moments that are too large, or that the real one lacks, and can choose the wrong order."], "caution": "Some of these results are doubtful; see the notes after them.", "values": {"formation_energy_eV_per_atom": -1.569, "energy_above_hull_meV_per_atom": 60, "cohesive_energy_eV_per_atom": 4.29, "band_gap_eV": 0.0, "states_at_fermi_level_per_eV_per_atom": 0.6, "unenhanced_sommerfeld_coefficient_mJ_per_K2_per_mol_of_atoms": 1.41, "density_g_per_cm3": 5.65, "volume_Å3_per_atom": 19.84, "magnetic_order": "ferromagnetic", "kind_of_order_is_decided_in_this_method": true, "net_moment_μB_per_formula_unit": 13.0, "formation_energy_with_spin_orbit_eV_per_atom": -1.569, "band_gap_with_spin_orbit_eV": 0.0, "states_at_fermi_level_with_spin_orbit_per_eV_per_atom": 0.82, "dimensions_of_bonding": 3, "is_polar": false, "nearest_neighbours_Å": {"Cu–S": 2.63, "Li–S": 2.67, "Pu–S": 2.71}, "neighbours": {"Li1": "6 S at 2.78 Å [LiS₆ octahedron]", "Li2": "6 S (2 at 2.67 and 4 at 2.71 Å) [LiS₆ octahedron]", "Cu": "6 S at 2.63 Å [CuS₆ octahedron]", "Pu": "6 S (4 at 2.71 and 2 at 2.75 Å) [PuS₆ octahedron, angles 86 to 94°]", "S1": "3 Li at 2.67 Å and 3 Pu at 2.75 Å", "S2": "1 Cu at 2.63 Å, 3 Li (2 at 2.71 and 1 at 2.78 Å) and 2 Pu at 2.71 Å"}, "shortest_distances_of_other_pairs_Å": {"Li–Cu": 3.79, "Li–Pu": 3.79, "Li–Li": 3.87, "Cu–Pu": 3.87, "Pu–Pu": 3.87}, "lowest_mixture_of_other_formulas": [{"formula": "Pu3S5", "space_group": "Pnma", "share_of_atoms": 0.5, "formation_energy_eV_per_atom": -2.052, "structure_is_by_analogy": true}, {"formula": "Li2S", "space_group": "Fm-3m", "share_of_atoms": 0.375, "formation_energy_eV_per_atom": -1.511, "structure_is_from": "the Materials Project"}, {"formula": "CuS", "space_group": "R-3m", "share_of_atoms": 0.125, "formation_energy_eV_per_atom": -0.293, "structure_is_from": "our own calculations"}], "energy_above_that_mixture_meV_per_atom": 60}, "structure": {"cell": {"a": 7.742, "c": 18.348}, "sites": [["Li", "3a", 0, 0, 0], ["Li", "9e", 0.5, 0, 0], ["Cu", "3b", 0, 0, 0.5], ["Pu", "9d", 0.5, 0, 0.5], ["S", "6c", 0, 0, 0.2536], ["S", "18h", 0.162, 0.838, 0.5811]], "relaxed_in": "r²SCAN", "before_relaxation": {"source": "a calculated one from the Alexandria database", "space_group": "R-3m", "cell": {"a": 7.693, "c": 18.275}, "sites": [["Li", "3a", 0, 0, 0], ["Li", "9e", 0.5, 0, 0], ["Cu", "3b", 0, 0, 0.5], ["Pu", "9d", 0.5, 0, 0.5], ["S", "6c", 0, 0, 0.2518], ["S", "18h", 0.1638, 0.8362, 0.5815]]}}, "notes_on_the_results": {"notes": ["Through its 6 S, Li1 shares edges with 6 Li and 6 Pu, and corners with 6 Cu. Through its 6 S, Li2 shares edges with 6 Li, 2 Cu and 4 Pu, and corners with 6 Pu. Through its 6 S, Cu shares edges with 6 Li and 6 Pu, and corners with 6 Li. Through its 6 S, Pu shares edges with 6 Li, 2 Cu and 4 Pu, and corners with 6 Li.", "The CuS in the mixture lies 8 meV per atom below a measured form, which is in space group P6_3/mmc (COD 9009723).", "Spin–orbit coupling's change in the states at the Fermi level is so large that it may come from a sharp peak in the density of states, and is then unreliable."]}, "run_times": {"relaxation_and_ground_state": ["The learned potential PET-OMat, first guess at the structure, which DFT may not use (16 atoms): 5 s on 4 vCPUs (AMD EPYC).", "r²SCAN single point (16 atoms, 3×3×3 k-mesh, spin-polarised): 1.9 min on 4 vCPUs (Intel Xeon).", "r²SCAN single point, 10 runs (spin-polarised, light settings): from 44 s to 12 min (both of those: 32 atoms, 64 k-points) on 16 vCPUs (Intel Xeon), summing to 47 min.", "r²SCAN single point (32 atoms, 392 k-points, spin-polarised): 7.5 min on 32 vCPUs (Intel Xeon).", "r²SCAN relaxation, 5 runs (spin-polarised): from 60 s (16 atoms, 5×5×5 k-mesh, 6 steps) to 13 min (32 atoms, 392 k-points, 4 steps) on 16 vCPUs, summing to 24 min.", "r²SCAN relaxation (32 atoms, 392 k-points, spin-polarised, 4 steps): 24 min on 32 vCPUs (Intel Xeon).", "r²SCAN single point with band energies, 2 runs (16 atoms, 784 k-points, spin-polarised): 4.5 min (bands at 32 k-points) and 10 min (bands at 101 k-points) on 16 vCPUs.", "r²SCAN single point with density of states (16 atoms, 4×4×4 k-mesh, 8×8×8 k-mesh for the density of states, spin-polarised): 1.9 min on 16 vCPUs (Intel Xeon).", "r²SCAN+SOC single point with density of states (16 atoms, 4×4×4 k-mesh, 8×8×8 k-mesh for the density of states): 14 min on 16 vCPUs (Intel Xeon).", "Together these used 44 vCPU-hours."]}}